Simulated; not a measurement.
{"formula": "Sc3NiAu2Zn3", "space_group": "P-62m", "property": "orbital make-up of the electronic states", "method": {"name": "r²SCAN, with Löwdin's projections of the states", "program": "our DFT code", "known_error": "In our tests on 61 crystals, our DFT code and VASP agreed within 0.05 eV on a centre and 1 point on a share nine times in ten, but another choice of orbitals often changes a share by 10 to 60% of itself, and typically moves a centre by 0.1 eV, or by 0.3 for an early metal's d and 0.7 for a metal's p."}, "notes": ["Our DFT code projects the states on free atoms' orbitals, made orthogonal by Löwdin's method, and our own script averages over energy, so counts and shares are approximate.", "A shell's centre is the mean energy of the middle 80% of its filled states, over all its element's atoms, and its marks are the means around their 10% and 90% points. Its count includes its share of the bonds, so a formally empty shell has one too.", "In our tests against measurement (in arXiv:1505.05245 and arXiv:2007.11150), r²SCAN put the d states of Zn and Cd 1.6 to 3.2 eV too high.", "Energies are from the Fermi level, and states are counted down to −12 eV, or −17 for Sc 3d and Zn 3d. A shell may have gaps between its marks, so its centre is a mean and needn't be a level. Weight in a distant band can pull a mark far out, and the centre too.", "Densities of states are of both spins, and are converged to about 5%, except beside narrow peaks and in dips. Those at the Fermi level are averaged over about 0.1 eV, so beside a steep edge they take in its tail.", "The rest of the states lies in shells that aren't named, such as most elements' outer s, or in no orbital, as between the atoms. Most metals' empty p shells aren't projected on, so their neighbours' counts and shares take in part of that weight.", "The d shell of Sc is wide enough to take in part of the neighbours' states, so its weight in the filled states and at the Fermi level can be too high.", "These states are calculated without spin–orbit coupling, which would split Au 5d."], "structure": {"cell": {"a": 6.934, "c": 3.724}, "sites": [["Sc", "3f", 0.3928, 0, 0], ["Ni", "1a", 0, 0, 0], ["Au", "2d", "1/3", "2/3", 0.5], ["Zn", "3g", 0.7646, 0, 0.5]], "relaxed_in": "r²SCAN", "starting_structure": "a calculated one from the Open Quantum Materials Database"}, "values": {"filled_shells": {"Sc 3d": {"electrons_per_atom": 2.0, "centre_eV": -2.13, "lower_mark_eV": -6.0, "upper_mark_eV": -0.2}, "Ni 3d": {"electrons_per_atom": 9.0, "centre_eV": -1.87, "lower_mark_eV": -2.7, "upper_mark_eV": -1.1}, "Au 5d": {"electrons_per_atom": 9.6, "centre_eV": -5.46, "lower_mark_eV": -6.4, "upper_mark_eV": -4.6}, "Zn 3d": {"electrons_per_atom": 10.0, "centre_eV": -7.31, "lower_mark_eV": -7.6, "upper_mark_eV": -6.8}}, "states_at_the_fermi_level_per_eV_per_atom": 0.69, "mean_states_per_eV_per_atom_in_ranges_from_the_fermi_level": {"−1.5 to 0 eV": 0.56, "−0.3 to 0 eV": 0.74, "0 to 0.3 eV": 0.7, "0 to 1.5 eV": 0.59}, "shares_at_the_fermi_level_percent": {"Sc 3d": 52, "Ni 3d": 9, "Au 5d": 2, "Zn 3d": 1, "the rest": 36}, "states_at_the_fermi_level_per_eV_per_atom_of_its_element": {"Sc 3d": 1.08, "Ni 3d": 0.55, "Au 5d": 0.066, "Zn 3d": 0.011}}, "ground_state": {"method": "r²SCAN", "program": "our DFT code", "energy_above_hull_meV_per_atom": 5, "magnetic_order": "none"}, "notes_on_the_results": {"notes": ["Within 1.5 eV of the Fermi level the density of states, per eV and atom and averaged over about 0.1 eV, is highest (0.92) at the lower end of that range. Within 1.5 eV of the Fermi level it is lowest (0.38) at −1.15 eV."]}, "run_times": {"this_property": ["Our DFT code, r²SCAN single point with density of states (9 atoms, 360 k-points, 2,178-point k-mesh for the density of states): 16 s on 16 vCPUs (AMD EPYC)."]}}